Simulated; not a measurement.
{"formula": "Mn6Ni16P7", "space_group": "Fm-3m", "property": "plasma frequency and Fermi velocity", "method": {"name": "r²SCAN", "program": "The DFT code and BoltzTraP2 26.3.1", "known_error": "In our tests on 28 metals, its plasma frequencies missed the measured ones by 13% in the median and were mostly too high, most of all in the magnets Fe and FeSn, at 1.7 and 2.6 times the measured."}, "notes": ["BoltzTraP2 interpolated the bands from 100 irreducible k-points. The sums over the Fermi surface are at 300 K, without spin–orbit coupling, averaged over magnetic domains. The plasma frequency is Drude's, unscreened. All electrons are taken to have one mean free path λ, which isn't calculated. Correlations that make electrons heavier are left out.", "These are the figures of the magnetic order that is given, and can change much with that order.", "The remaining notes are on the crystal's structure and ground state.", "r²SCAN can give a metal moments that are too large, or that the real one lacks, and can choose the wrong order."], "caution": "The crystal's structure or ground state is in some doubt; see the notes after the results.", "structure": {"cell": {"a": 10.914}, "sites": [["Mn", "24e", 0.3084, 0, 0], ["Ni", "32f", 0.1169, 0.1169, 0.1169], ["Ni", "32f", 0.3353, 0.3353, 0.3353], ["P", "4a", 0, 0, 0], ["P", "24d", 0, 0.25, 0.25]], "relaxed_in": "r²SCAN", "starting_structure": "a measured one from the Crystallography Open Database"}, "values": {"plasma_frequency_eV": 1.33, "rms_fermi_velocity_1e5_m_per_s": 1.88, "resistivity_times_mean_free_path_1e-16_ohm_m2": 58.3}, "ground_state": {"method": "r²SCAN", "program": "dft", "energy_above_hull_meV_per_atom": 0, "magnetic_order": "antiferromagnetic"}, "notes_on_the_results": {"notes": ["On their own k-mesh, these sums have 0.21 states per eV and atom at the Fermi level.", "The remaining notes are on the crystal's structure and ground state.", "In its magnetic order, a distortion strains the crystal by up to 0.3% and shifts atoms by up to 0.08 Å, which is averaged out in the structure that is given."]}, "run_times": {"this_property": ["r²SCAN single point with band energies, 9 runs (58 atoms, 256 k-points, spin-polarised): from 3.0 min (bands at 20 k-points) to 6.9 min (bands at 108 k-points) on 16 vCPUs (AMD EPYC), summing to 48 min.", "BoltzTraP2, band interpolation and Boltzmann transport, 3 runs (58 atoms, 34 bands): from 4 s (20 irreducible k-points) to 5 s (100 irreducible k-points) on 4 vCPUs (Intel Xeon), summing to 13 s.", "Together these used 13 vCPU-hours."]}}